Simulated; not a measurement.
{"material": "amorphous SiO₂/largely crystalline HfO₂ with an oxide layer of 75% Ba and 25% Cs", "family": "dipole layers between amorphous silica and largely crystalline hafnia", "design": {"dopant": "Ba", "codopant": "Cs", "share": 25}, "added_cations_1e14_per_cm2": {"Ba": 5.44, "Cs": 1.81}, "method": "Learned potentials made this structure. NEP89 quenched the two films, and PET-MAD relaxed them, and then, with every mass set to 25 u, melted the middle of the stack at 5000 K, held it at 3200 K for 4.5 ps, cooled it to 1400 K in 9 ps and then to 100 K, and relaxed it. r²SCAN at 500 eV (PAW, Γ point, dipole correction) then relaxed it for up to 12 steps, towards 0.12 eV/Å. Atoms tagged 0 stayed where the potentials put them, and those tagged 2 moved as one body. The undoped stacks' and crystalline oxides' values were calculated beforehand in the DFT code, with the same PAW files. A threshold shift is the vacuum step of a blank, which is the same stack with a layer of HfO₂, less this stack's.", "check_against_measurements": "This method missed its check: for six elements, differences between mean shifts were 0.32 V off, where 0.25 was allowed and predicting no change gives 0.44. That supports a large change's direction, and not its size. The other quantities are unchecked. No measured shift was compared for Ba. No measured shift was compared for Cs.", "limits": "There is no silicon channel, gate metal or fixed charge, and the layer was put at the interface by hand. The potentials have no explicit long-range electrostatics. PET-MAD's energies favour large dipoles more than r²SCAN's do, so it probably exaggerates differences between layers. The slab's free faces can set its gap. The melt's height is fixed by an assumed volume for each oxide, which the added thickness mostly repeats.", "note": "This is one small glass. Its step scatters from glass to glass by 0.6 to 1.2 V, depending on the layer, so only the mean of many is a prediction. A state's shares are as the DFT code divides it among the atoms, and another division would give other shares.", "zero_of_the_shifts": "The blank only adds HfO₂ to HfO₂, which should shift nothing, yet its vacuum step lies 0.26 ± 0.05 V from that of the stack with no layer, for an unknown cause. So the zero of these shifts is unsure by about that much, and those from the blank were mostly more negative than the measured ones.", "threshold_shift_of_all_cells_V": {"mean": -1.542, "standard_error": 0.089, "cells": 127, "mean_from_the_stack_with_no_layer": -1.273}, "r2SCAN": {"vacuum_step_hafnia_less_silica_eV": -0.855, "slab_gap_eV": 3.475, "highest_filled_state_shares": {"Si": 0.0, "O": 0.93, "Hf": 0.05, "Cs": 0.01, "Ba": 0.01}, "lowest_empty_state_shares": {"Si": 0.0, "O": 0.5, "Hf": 0.49, "Cs": 0.0, "Ba": 0.0}, "threshold_shift_V": -0.306, "largest_force_left_eV_per_angstrom": 0.076, "dopants": {"Ba": {"effective_coordination_number": 5.35, "oxygen_bond_angstrom": 2.689, "share_of_its_oxygens_on_Si": 0.36, "share_of_its_oxygens_on_Hf": 0.82}, "Cs": {"effective_coordination_number": 4.43, "oxygen_bond_angstrom": 3.07, "share_of_its_oxygens_on_Si": 0.45, "share_of_its_oxygens_on_Hf": 0.55}}, "Si_O_Si_bridges": 44, "oxygens_on_one_Si": 9, "O_O_bonds": 0}, "structure_from_the_learned_potentials": {"cell_angstrom": [10.5, 10.5, 30.0], "elements": "Si Si O O Si O Si O Si Si O O O O O O Si O O Si O O Si O O O O O Si O O O O Si O O Si Si O O Si O Si Si O O Si Si O O O O O O Si O O O O O O O Si O O Si O Si Si O O Si O O O O O O Hf O Hf O O O Hf O O O O O O O Hf O O Hf O O O Hf O Hf Hf Hf Hf O Hf O Hf Hf O Hf O O O O O Hf O O Hf Hf O O Hf Hf O O O O O O O O O Hf Hf O O O Hf O Hf Hf Cs O O O O O Ba Ba O O Ba Ba Ba Cs Ba", "tags": "010100001110000111011110010011111110011000011100010101100011100111101110222111122111211111221222111121221221211221212112212121111211122211211112111111111111111", "positions_angstrom": [[4.026, 0.804, 6.055], [10.473, 3.999, 11.047], [7.85, 9.579, 5.209], [9.4, 2.985, 11.702], [6.425, 9.243, 5.967], [7.815, 1.216, 8.423], [9.622, 6.257, 5.884], [5.628, 2.714, 8.702], [6.046, 9.183, 10.668], [2.654, 2.679, 10.735], [1.132, 0.951, 13.252], [0.784, 2.546, 5.364], [5.471, 4.987, 5.415], [0.204, 5.222, 5.184], [9.85, 6.064, 7.503], [8.12, 6.146, 9.749], [6.59, 1.621, 9.455], [1.831, 9.56, 9.088], [6.724, 6.075, 7.476], [6.66, 6.431, 9.071], [10.377, 4.196, 9.457], [3.713, 3.762, 10.178], [3.401, 1.118, 16.119], [9.876, 7.841, 5.537], [8.093, 5.905, 5.375], [5.869, 0.214, 9.94], [2.8, 4.302, 5.303], [1.184, 4.244, 7.377], [8.619, 6.045, 11.296], [7.246, 9.386, 11.772], [1.272, 6.597, 8.974], [2.187, 1.724, 9.528], [7.067, 2.458, 10.756], [4.783, 4.063, 8.973], [5.61, 5.295, 9.631], [3.598, 0.368, 7.588], [8.024, 10.09, 8.332], [1.29, 8.109, 9.787], [10.111, 5.464, 11.623], [4.524, 2.376, 5.899], [1.084, 0.961, 5.667], [5.212, 10.276, 5.583], [9.383, 9.387, 5.779], [8.937, 8.944, 11.205], [1.878, 0.946, 16.591], [3.339, 1.93, 12.008], [1.238, 4.073, 5.765], [2.177, 0.593, 8.377], [4.113, 4.438, 7.556], [3.344, 1.87, 14.609], [6.049, 7.687, 5.568], [2.335, 7.716, 10.946], [2.629, 0.649, 5.186], [8.336, 9.491, 9.75], [7.804, 3.245, 11.984], [6.734, 9.429, 7.569], [9.28, 9.691, 7.384], [1.032, 0.646, 7.255], [6.466, 1.258, 15.811], [1.457, 3.514, 11.439], [10.325, 8.328, 10.421], [10.432, 10.447, 5.086], [4.257, 4.004, 5.998], [7.109, 2.797, 13.314], [6.168, 7.876, 9.637], [0.202, 10.052, 13.457], [9.634, 10.014, 12.239], [0.467, 5.274, 8.397], [2.739, 1.082, 13.304], [7.594, 4.914, 11.938], [4.775, 8.892, 11.583], [6.55, 6.152, 5.882], [5.504, 9.867, 24.102], [7.969, 8.448, 22.76], [2.954, 9.991, 24.216], [10.158, 1.139, 18.843], [7.869, 3.852, 16.355], [0.15, 1.317, 22.172], [6.335, 1.824, 20.137], [10.477, 10.018, 24.259], [9.805, 1.444, 23.906], [9.983, 10.089, 14.889], [0.233, 8.25, 22.213], [4.992, 4.366, 15.293], [9.572, 4.782, 23.773], [1.1, 10.118, 20.65], [6.938, 6.824, 20.618], [9.541, 5.537, 19.687], [7.677, 9.764, 17.561], [0.125, 4.853, 22.18], [3.065, 6.648, 24.143], [7.993, 4.596, 22.589], [7.686, 8.284, 18.974], [0.569, 3.107, 24.052], [8.438, 6.474, 24.233], [6.725, 10.052, 22.532], [2.716, 8.938, 19.009], [6.773, 1.874, 18.234], [5.436, 5.121, 22.122], [0.959, 8.199, 19.724], [5.533, 1.392, 22.297], [4.44, 8.555, 19.884], [4.208, 8.33, 23.654], [1.898, 3.103, 22.526], [5.846, 0.139, 17.498], [2.721, 8.357, 22.24], [1.61, 10.054, 22.609], [7.499, 4.116, 19.773], [4.26, 1.144, 23.906], [9.557, 0.378, 20.412], [1.516, 6.483, 20.505], [9.63, 8.123, 23.811], [0.378, 6.534, 24.114], [5.21, 8.696, 21.856], [2.799, 4.896, 22.299], [8.392, 2.11, 20.859], [5.786, 1.834, 24.914], [5.613, 5.091, 19.982], [9.52, 8.876, 19.614], [8.656, 3.054, 24.614], [6.934, 6.422, 22.716], [9.386, 3.927, 20.754], [8.044, 0.964, 23.185], [4.918, 3.21, 20.195], [4.328, 5.031, 23.808], [1.027, 5.167, 18.803], [4.189, 10.166, 16.2], [4.305, 6.58, 19.664], [2.537, 4.593, 17.775], [3.485, 3.108, 23.977], [0.894, 7.12, 18.014], [3.488, 10.192, 13.386], [0.932, 3.451, 20.372], [5.557, 6.86, 24.09], [2.738, 1.239, 22.385], [1.692, 6.558, 22.545], [5.984, 3.209, 16.502], [5.66, 8.532, 18.342], [6.017, 4.387, 24.594], [5.94, 4.823, 17.936], [3.11, 8.33, 12.616], [5.003, 0.31, 19.455], [8.26, 4.943, 18.009], [6.846, 2.901, 23.675], [7.902, 7.855, 14.96], [4.279, 2.025, 17.135], [10.147, 4.218, 17.644], [7.422, 10.245, 20.572], [8.068, 6.879, 17.67], [1.242, 8.796, 13.464], [1.534, 8.936, 16.2], [2.461, 1.648, 19.138], [8.586, 7.469, 12.001], [3.671, 6.907, 13.804], [6.048, 0.527, 13.433], [4.141, 6.275, 16.871], [4.891, 4.844, 12.937], [1.15, 4.066, 15.132], [9.137, 1.458, 16.601]]}, "structure_after_r2SCAN": {"cell_angstrom": [10.5, 10.5, 30.0], "elements": "Si Si O O Si O Si O Si Si O O O O O O Si O O Si O O Si O O O O O Si O O O O Si O O Si Si O O Si O Si Si O O Si Si O O O O O O Si O O O O O O O Si O O Si O Si Si O O Si O O O O O O Hf O Hf O O O Hf O O O O O O O Hf O O Hf O O O Hf O Hf Hf Hf Hf O Hf O Hf Hf O Hf O O O O O Hf O O Hf Hf O O Hf Hf O O O O O O O O O Hf Hf O O O Hf O Hf Hf Cs O O O O O Ba Ba O O Ba Ba Ba Cs Ba", "tags": "010100001110000111011110010011111110011000011100010101100011100111101110222111122111211111221222111121221221211221212112212121111211122211211112111111111111111", "positions_angstrom": [[4.026, 0.804, 6.055], [10.487, 4.026, 11.046], [7.85, 9.579, 5.209], [9.421, 3.036, 11.751], [6.425, 9.243, 5.967], [7.815, 1.216, 8.423], [9.622, 6.257, 5.884], [5.628, 2.714, 8.702], [6.05, 9.225, 10.683], [2.67, 2.7, 10.703], [1.185, 1.043, 13.175], [0.784, 2.546, 5.364], [5.471, 4.987, 5.415], [0.204, 5.222, 5.184], [9.85, 6.064, 7.503], [8.147, 6.205, 9.718], [6.608, 1.642, 9.453], [1.838, 9.572, 9.092], [6.724, 6.075, 7.476], [6.669, 6.457, 9.07], [10.365, 4.194, 9.451], [3.717, 3.795, 10.155], [3.476, 1.458, 16.093], [9.876, 7.841, 5.537], [8.093, 5.905, 5.375], [5.887, 0.245, 9.943], [2.8, 4.302, 5.303], [1.184, 4.244, 7.377], [8.652, 6.096, 11.261], [7.254, 9.421, 11.784], [1.256, 6.599, 8.991], [2.19, 1.746, 9.501], [7.133, 2.503, 10.71], [4.802, 4.074, 8.967], [5.638, 5.298, 9.627], [3.598, 0.368, 7.588], [8.024, 10.09, 8.332], [1.295, 8.119, 9.803], [10.148, 5.516, 11.584], [4.524, 2.376, 5.899], [1.084, 0.961, 5.667], [5.212, 10.276, 5.583], [9.383, 9.387, 5.779], [8.94, 8.993, 11.218], [1.956, 1.294, 16.575], [3.385, 1.932, 11.94], [1.238, 4.073, 5.765], [2.177, 0.593, 8.377], [4.113, 4.438, 7.556], [3.398, 2.072, 14.52], [6.049, 7.687, 5.568], [2.349, 7.74, 10.958], [2.629, 0.649, 5.186], [8.332, 9.484, 9.747], [7.813, 3.3, 11.957], [6.734, 9.429, 7.569], [9.28, 9.691, 7.384], [1.032, 0.646, 7.255], [6.552, 1.596, 15.8], [1.476, 3.535, 11.414], [10.341, 8.378, 10.44], [10.432, 10.447, 5.086], [4.257, 4.004, 5.998], [7.041, 2.89, 13.259], [6.154, 7.887, 9.67], [0.235, 10.177, 13.43], [9.634, 10.085, 12.242], [0.467, 5.274, 8.397], [2.791, 1.178, 13.283], [7.626, 4.963, 11.884], [4.765, 8.983, 11.592], [6.55, 6.152, 5.882], [5.567, 10.346, 24.072], [8.033, 8.927, 22.73], [3.018, 10.469, 24.186], [10.169, 1.704, 18.849], [7.979, 4.193, 16.322], [0.206, 1.827, 22.137], [6.399, 2.269, 20.114], [10.54, 10.497, 24.229], [9.869, 1.923, 23.876], [10.063, 10.298, 14.879], [0.292, 8.715, 22.179], [5.106, 4.694, 15.236], [9.636, 5.26, 23.743], [1.147, 10.608, 20.624], [7.031, 7.284, 20.563], [9.612, 5.946, 19.631], [7.778, 10.16, 17.53], [0.198, 5.305, 22.153], [3.129, 7.127, 24.113], [8.057, 5.075, 22.559], [7.776, 8.681, 18.956], [0.633, 3.586, 24.022], [8.502, 6.952, 24.204], [6.789, 10.531, 22.503], [2.793, 9.381, 19.005], [6.837, 2.274, 18.214], [5.511, 5.582, 22.082], [1.019, 8.675, 19.712], [5.597, 1.87, 22.267], [4.516, 8.993, 19.857], [4.272, 8.809, 23.624], [1.962, 3.582, 22.497], [5.953, 0.518, 17.5], [2.785, 8.836, 22.21], [1.674, 10.532, 22.579], [7.58, 4.547, 19.738], [4.324, 1.623, 23.877], [9.614, 0.86, 20.391], [1.566, 6.959, 20.48], [9.694, 8.602, 23.781], [0.442, 7.012, 24.085], [5.291, 9.135, 21.832], [2.862, 5.374, 22.269], [8.436, 2.581, 20.879], [5.85, 2.313, 24.884], [5.703, 5.524, 19.939], [9.582, 9.357, 19.585], [8.72, 3.532, 24.585], [6.998, 6.901, 22.686], [9.472, 4.364, 20.732], [8.108, 1.442, 23.155], [4.972, 3.661, 20.156], [4.392, 5.51, 23.778], [1.12, 5.64, 18.762], [4.283, 10.522, 16.211], [4.408, 7.016, 19.6], [2.631, 5.086, 17.728], [3.548, 3.587, 23.947], [0.935, 7.604, 18.006], [3.507, 10.274, 13.47], [1.036, 3.946, 20.314], [5.621, 7.339, 24.06], [2.802, 1.718, 22.355], [1.756, 7.036, 22.515], [6.094, 3.562, 16.469], [5.752, 8.97, 18.328], [6.08, 4.865, 24.564], [6.036, 5.194, 17.881], [3.106, 8.426, 12.625], [5.065, 0.732, 19.453], [8.355, 5.337, 17.956], [6.909, 3.38, 23.645], [8.146, 8.06, 14.914], [4.328, 2.437, 17.054], [10.274, 4.76, 17.525], [7.482, 10.727, 20.548], [8.1, 7.273, 17.64], [1.239, 8.895, 13.444], [1.692, 9.27, 16.187], [2.561, 2.122, 19.112], [8.598, 7.507, 11.989], [3.686, 7.044, 13.826], [6.093, 0.594, 13.526], [4.317, 6.66, 16.773], [4.96, 4.979, 12.877], [1.394, 4.415, 15.132], [9.237, 1.784, 16.522]]}, "run_times": ["melt and quench of 2 cells with the learned potential PET-MAD, 64 runs (159 atoms): 1,975 to 6,452 s each on 4 vCPUs (AMD EPYC, Intel Xeon).", "r²SCAN relaxation, 127 runs (159 atoms): 155 to 1,009 s each on 16 vCPUs (AMD EPYC, Intel Xeon).", "HSE06 single point, 4 runs (159 atoms): 439 to 896 s each on 16 vCPUs (AMD EPYC, Intel Xeon).", "r²SCAN relaxation (159 atoms): 468 s on 16 vCPUs (AMD EPYC)."]}